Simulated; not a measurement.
{"formula": "YFeF6", "space_group": "Fm-3m", "property": "magnetic ground state among collinear orders", "method": {"name": "r²SCAN+U (U = 2.5 eV on Fe)", "program": "dft", "known_error": "On oxides and halides with a U in our tests, it told rightly whether a magnet has a net moment or is an antiferromagnet in 158 of 184, missed measured ordered moments by 0.3 μB on average, and gave an order to 10 of 11 that really have none. Its competing phases and elements may have used one too. Put on one zero, their energies agreed within 0.13 meV per atom in nine of ten, but about one magnetic run in fifty ended in another state."}, "notes": ["The moments are spins alone, and a site's is that within a sphere whose radius is about 0.4 of its atom's shortest bond.", "In our tests on five chlorides and bromides, the gap in r²SCAN with a U was up to 1.5 eV too narrow. We have tested no fluoride, whose gap may be several eV too narrow."], "caution": "Some of these results are doubtful; see the notes after them.", "structure": {"cell": {"a": 8.215}, "sites": [["Y", "4a", 0, 0, 0], ["Fe", "4b", 0.5, 0.5, 0.5], ["F", "24e", 0.2644, 0, 0]], "relaxed_in": "r²SCAN+U (U = 2.5 eV on Fe)", "starting_structure": "a calculated one from the Alexandria database"}, "values": {"magnetic_order": "antiferromagnetic", "kind_of_order_is_decided_in_this_method": true, "net_moment_μB_per_formula_unit": 0.0, "site_moments_μB": {"Fe": [4.13, -4.13], "F": [0.08, -0.08]}, "list_of_orders": [{"order": "the ground state's order (spins opposed in half of the Fe–Fe pairs at 5.81 Å)", "energy_meV_per_magnetic_atom": -2.4}, {"order": "spins opposed in 2/3 of the Fe–Fe pairs at 5.81 Å", "energy_meV_per_magnetic_atom": -0.3}, {"order": "parallel spins", "energy_meV_per_magnetic_atom": 0}, {"order": "no moments", "energy_meV_per_magnetic_atom": 3740}]}, "ground_state": {"method": "r²SCAN+U", "program": "dft", "energy_above_hull_meV_per_atom": 59}, "notes_on_the_results": {"notes": ["By their coarse meshes of k-points, the list's energies can be several meV off.", "Spins are opposed in half of the Fe–Fe pairs at 5.81 Å and in all at 8.22 Å. The spins form alternating (111) layers, 4.7 Å apart.", "This is the lowest state found from four collinear starts. The list's distances and energies, per Fe, are from rougher runs with fewer k-points, on the structure relaxed from parallel spins. With the full k-points, and relaxed only where that promised a gain, this state lies 2.4 meV per Fe below parallel spins. Relaxing this order promised next to no gain, so its structure is the one to which the parallel start relaxed. In the list, the state at +3740 is a metal."]}}